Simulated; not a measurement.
{"formula": "RbLiSe", "space_group": "P4/nmm", "property": "electronic permittivity and Born charges", "method": {"name": "HSE06 perturbation theory, with the ions held, on the structure from r²SCAN+rVV10", "program": "dft", "known_error": "In our tests of HSE06 on 19 crystals without moments, the electronic permittivity was typically 2% from the measured one, and at worst 35% too low."}, "notes": ["The indices and the reflectance, at normal incidence, hold well below the gap and above the vibrations, and the polarisability is by Clausius and Mossotti's relation. A single permittivity is a mean over directions, and the single index and the reflectance follow from the mean electronic permittivity. The principal indices are listed lowest first, and the birefringence is their spread.", "Tensors have x along a and y in the plane of a and b, and a Born tensor is that of the atom at its site's listed position, with a row for each direction of the field.", "The structure's stability wasn't tested in HSE06.", "The remaining notes are on the crystal's structure and ground state.", "The gap in r²SCAN+rVV10 is typically 20 to 30% too narrow, by our tests."], "caution": "Some of these results are doubtful; see the notes after them.", "structure": {"origin_choice": 2, "cell": {"a": 4.577, "c": 7.442}, "sites": [["Rb", "2c", 0.25, 0.25, 0.3417], ["Li", "2a", 0.75, 0.25, 0], ["Se", "2c", 0.25, 0.25, 0.8187]], "relaxed_in": "r²SCAN+rVV10", "starting_structure": "a calculated one from the Materials Project"}, "values": {"electronic_permittivity": 3.79, "refractive_index": 1.95, "principal_refractive_indices": [1.913, 1.963, 1.963], "birefringence": 0.05, "reflectance_below_the_gap": 0.103, "electronic_polarisability_Å3_per_formula_unit": 8.96, "electronic_permittivity_tensor": [[3.85, 0, 0], [0, 3.85, 0], [0, 0, 3.66]], "born_charges_e": [{"site": "Rb", "mean": 1.13, "tensor": [[1.09, 0, 0], [0, 1.09, 0], [0, 0, 1.21]]}, {"site": "Li", "mean": 0.93, "tensor": [[1.07, 0, 0], [0, 1.07, 0], [0, 0, 0.65]]}, {"site": "Se", "mean": -2.06, "tensor": [[-2.16, 0, 0], [0, -2.16, 0], [0, 0, -1.86]]}]}, "ground_state": {"method": "r²SCAN+rVV10", "program": "dft", "energy_above_hull_meV_per_atom": 0, "magnetic_order": "none"}, "notes_on_the_results": {"notes": ["Those differ slightly, which adds to the error of any difference between the runs, and can by itself fail a check.", "The field's first k-mesh was too coarse, so HSE06's response is from a finer one.", "The remaining notes are on the crystal's structure and ground state.", "Learned potentials relaxed some other structures of this formula and put them higher, and DFT didn't calculate them, so one may still be lower."]}, "run_times": {"this_property": ["HSE06 single point (6 atoms, 16 k-points): 5 s on 16 vCPUs (AMD EPYC).", "HSE06 DFPT permittivity and Born charges with their ground state (6 atoms, 16 k-points): 1.8 min on 16 vCPUs (AMD EPYC).", "HSE06 DFPT permittivity and Born charges with their ground state (6 atoms, 64 k-points, further k-points of its own for the field's response): 41 s on 16 vCPUs (AMD EPYC).", "Together these used 41 vCPU-minutes."]}}